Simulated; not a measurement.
{"formula": "Ba2Pd6AlP", "space_group": "R-3m", "property": "plasma frequency and Fermi velocity", "method": {"name": "r²SCAN", "program": "The DFT code and BoltzTraP2 26.3.1", "known_error": "In our tests on 28 metals, its plasma frequencies missed the measured ones by 13% in the median and were mostly too high, most of all in the magnets Fe and FeSn, at 1.7 and 2.6 times the measured."}, "notes": ["BoltzTraP2 interpolated the bands from 781 irreducible k-points. The sums over the Fermi surface are at 300 K, without spin–orbit coupling. The plasma frequency is Drude's, unscreened. All electrons are taken to have one mean free path λ, which isn't calculated. Correlations that make electrons heavier are left out."], "caution": "Some of these results are doubtful; see the notes after them.", "values": {"plasma_frequency_eV": 0.57, "rms_fermi_velocity_1e5_m_per_s": 1.87, "resistivity_times_mean_free_path_1e-16_ohm_m2": 355, "lowest_plasma_frequency_eV": 0.42, "highest_plasma_frequency_eV": 0.63, "resistivity_times_mean_free_path_along_best_axis_1e-16_ohm_m2": 297, "resistivity_times_mean_free_path_along_worst_axis_1e-16_ohm_m2": 589}, "structure": {"cell": {"a": 6.525, "c": 17.218}, "sites": [["Ba", "6c", 0, 0, 0.2841], ["Pd", "18h", 0.1398, 0.8602, 0.1138], ["Al", "3a", 0, 0, 0], ["P", "3b", 0, 0, 0.5]], "relaxed_in": "r²SCAN", "starting_structure": "a calculated one from the Alexandria database"}, "ground_state": {"method": "r²SCAN", "program": "dft", "energy_above_hull_meV_per_atom": 40, "magnetic_order": "none"}, "notes_on_the_results": {"notes": ["The plasma frequency is 0.63 eV in the ab plane and 0.42 along c, with a root mean square of 0.57. On their own k-mesh, these sums have 0.075 states per eV and atom at the Fermi level.", "The resistivity times λ is 297 × 10⁻¹⁶ Ω m² in the ab plane and 589 along c, with a harmonic mean of 355.", "In this method it has few carriers, whose number rests on a slight overlap of the bands, so these figures are only rough.", "The remaining notes are on the crystal's structure and ground state.", "The ground state's bands, in r²SCAN, touch or overlap only slightly, and that functional can close a real gap."]}, "run_times": {"this_property": ["r²SCAN single point with band energies (10 atoms, 6×6×6 k-mesh, bands at 44 k-points): 17 s on 4 vCPUs (AMD EPYC).", "r²SCAN single point with band energies, 6 runs (10 atoms, 6×6×6 k-mesh): from 8 s to 22 s (both of those: bands at 320 k-points) on 16 vCPUs (AMD EPYC), summing to 86 s.", "BoltzTraP2, band interpolation and Boltzmann transport, 4 runs (10 atoms, 4 bands): from 5 s (111 irreducible k-points) to 8 s (781 irreducible k-points) on 4 vCPUs (AMD EPYC), summing to 25 s.", "Together these used 26 vCPU-minutes."]}}